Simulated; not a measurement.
{"formula": "Ho3Al5O12", "space_group": "Ia-3d", "property": "Bader charges", "method": {"name": "r²SCAN, with Bader's analysis of the density", "program": "our DFT code", "known_error": "In our tests on ten compounds of lanthanides with 4f in the core, our DFT code's charge on the lanthanide was 0.03 to 0.08 e higher than VASP's, and no other element's differed by more."}, "notes": ["A Bader charge is not an oxidation state: in a salt it's usually smaller, and in an alloy it also counts how the atoms share the space.", "Our own script averages the atoms' charges, and gives any maximum of the density on a bond between two like atoms of a non-metal or metalloid to those atoms.", "The remaining notes are on the crystal's structure and ground state.", "Ho is calculated as trivalent, with its 4f electrons held in the core, so their moment and levels are left out. Its PAW file is pslibrary's, regenerated with an added f projector that was set by agreement with VASP.", "The gap in r²SCAN is usually too narrow, but the 4f levels that are left out, above all Pr's and Tb's, can really lie inside a wide gap, and make the real one narrower still."], "structure": {"cell": {"a": 11.963}, "sites": [["Ho", "24c", 0.125, 0, 0.25], ["Al", "16a", 0, 0, 0], ["Al", "24d", 0.375, 0, 0.25], ["O", "96h", 0.0304, 0.0513, 0.6491]], "relaxed_in": "r²SCAN", "starting_structure": "a calculated one from the Materials Project"}, "values": {"mean_charges_e": {"Ho": 2.22, "Al": 2.57, "O": -1.63}, "mean_basin_volumes_Å3": {"Ho": 12.3, "Al": 3.4, "O": 13.3}}, "ground_state": {"method": "r²SCAN", "program": "our DFT code", "energy_above_hull_meV_per_atom": 0, "magnetic_order_without_4f_moments": "none"}, "run_times": {"this_property": ["Our DFT code, r²SCAN single point with Bader charges (80 atoms, 4×4×4 k-mesh): 42 s on 16 vCPUs (Intel Xeon)."]}}